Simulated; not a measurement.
{"title": "HF breaking the Si–Si dimer bond of (*Si)₂(*SiF)SiF, on Si(100)-(2×1), with one F on each dimer atom (doped with As)", "sort": "cleavage of a dimer bond", "process": "chemical etching, by neutral molecules or atoms in a vacuum, with no ions, light or solvent", "equation": "(*Si)₂(*SiF)SiF + HF(g) → (*Si)₂SiF₂ + *SiHF", "notation": "A star marks an atom that is bound to the rest of the solid, a dot a dangling bond, and (g) one molecule or atom in the gas.", "surface": "Si(100)-(2×1), with one F on each dimer atom. As took the place of one Si atom below the surface, two bonds from the reacting atom. The cell is neutral.", "molecules": ["HF, hydrogen fluoride"], "series": [{"series": "A molecule breaks one of a surface atom's bonds (the proton's relay: none; the surface: Si(100)-(2×1), with one F on each dimer atom; the site: 1; the bond: to *SiF (a dimer bond); the atom's end groups: F; the atom's bonds to the solid: 3; the dopant: As)", "what_changes": "the etchant", "here": "HF"}, {"series": "A molecule breaks one of a surface atom's bonds (the etchant: HF; the proton's relay: none; the surface: Si(100)-(2×1), with one F on each dimer atom; the site: 1; the atom's end groups: F; the atom's bonds to the solid: 3; the dopant: As; the kind of bond: one to the solid)", "what_changes": "the bond", "here": "to *SiF (a dimer bond)"}, {"series": "A molecule breaks one of a surface atom's bonds (the etchant: HF; the proton's relay: none; the surface: Si(100)-(2×1), with one F on each dimer atom; the site: 1; the bond: to *SiF (a dimer bond); the atom's end groups: F; the atom's bonds to the solid: 3)", "what_changes": "the dopant", "here": "As"}, {"series": "A molecule breaks one of a surface atom's bonds (the etchant: HX; the proton's relay: none; the surface: Si(100)-(2×1), with one X on each dimer atom; the site: 1; the bond: to *SiX (a dimer bond); the atom's end groups: X; the atom's bonds to the solid: 3; the dopant: As)", "what_changes": "the halogen X", "here": "F"}], "method": {"slab": "The slab was cut from the bulk crystal, with 7 atomic layers and an H-capped back. The lowest 2 layers and their H are held. For this record DFT relaxed all but the 32 held atoms of the slab's 80 (Si₅₅AsH₁₆F₈), in a periodic cell of 10.87 by 10.87 Å at 90° (1.18 nm²) that is 25 Å high. The cell's sides and the held atoms' places were set beforehand, with our DFT code, another plane-wave PAW code.", "dft": "Plane-wave PAW DFT in VASP 6.6.1, with a cutoff of 500 eV, a 2×2 mesh of k-points shifted from Γ by 0.5 and 0.5 of a step, Gaussian smearing of 0.01 eV and a dipole correction. Each gas is one molecule in a box, at the same cutoff. The PAW datasets are VASP's As_GW, F_GW_new, H_GW and Si, whose projectors are applied in real space on slabs. Structures were converged on r²SCAN+rVV10's own forces, to 0.03 eV/Å unless a doubt says otherwise, by our optimiser, in which a learned potential only chooses the next point. Each energy is then a single point from a fresh start, with its total moment held at a whole number. Where a closed shell on a slab had orbitals that polarise easily, or a narrow gap, a start with opposed moments was tried too, and a triplet if that won, if the gap was narrow or, in r²SCAN+rVV10, if one atom had filled and empty levels close together. A molecule with a small gap was tried at other total moments. Other methods began from r²SCAN+rVV10's moments, and on a slab kept an open shell's total. The lowest state is given, and that search can miss a lower one. The values in HSE06-D3(BJ), rev-vdW-DF2 and RPBE are such single points on r²SCAN+rVV10's structures, and not those methods' own minima or saddles. RPBE has no dispersion term, so can put a state that dispersion binds, as it does a large adsorbed molecule, far too high. Short launches in RPBE start each run, seed its spins, and print the charges of r²SCAN+rVV10's orbitals, which they then hold still. Their energies and forces, of which VASP can warn, aren't used. HSE06's exact exchange is on VASP's coarser grid (PRECFOCK = Fast), which by an estimate puts about 1% of such cases off by 0.02 to 0.05 eV, or over 10% of a small value.", "search": "Paths were searched with the potential PET-MAD (PET-MAD-S 1.6, learned from r²SCAN without spin), with D3(BJ) added. From 1 choice of reacting atoms it relaxed 103 poses with the bonds half made, tried to climb from 9 of them to saddles, and drove the bonds from 10 other starts, and found 9 paths, repeats included. 2 of the lowest paths were then tried in DFT. The record gives one that runs downhill from the gas if there is one, and otherwise the lowest, preferring those without side reactions. Each saddle has a negative curvature in DFT, and was followed down on both sides. A lower path, or another reaction altogether, may exist. Any barrier between the gas and the path's start wasn't searched for in DFT. Beside those counts, a second search from 25 new starts, with another learned potential, offered DFT one further path. The path that is given came from it. The lowest product was also sought by a second search, from new starts.", "zero_point_terms": "They are harmonic, from the vibrations of 10 atoms at and around the reacting bonds, with all the others held. DFT's are from central differences of 0.03 Å, which soften the turning of an X–H, so that a free H₂'s or HF's reads up to about 200i cm⁻¹. "}, "known_errors": ["Where 17 saddles from the same search were set against experiments, mostly for small molecules on silicon and metals, r²SCAN+rVV10's energy from the gas was off by 0.38 eV on average (70% of their mean size), and too low in 16. Against seven measured activation energies of eliminations from silanes, halodisilanes and germanes in the gas, r²SCAN+rVV10 with zero-point terms was off by 0.18 eV on average (8%), and missed our mark on the changes between like reactions (0.28 eV off, or about 100% of their mean size). On those molecules ωB97M-V (7%) and CCSD(T) (5%) met our marks. The highest step of one atom's removal didn't predict the measured activation energies of eight whole etches of Si and SiO₂, and missed our mark. Three of those, all by halogens or their atoms, had a stage for which no path to a stable product was found, and the other five were off by 0.8 eV on average (about 80%). These checks, and any counts of repeated searches, are from calculations in our DFT code, another code. The quickest 26 of 28 steps that were searched afresh in both codes had the same sort of outcome, though in one a search found only a part of the path. Their r²SCAN+rVV10 barriers and other energies differed by a mean 0.018 eV (under 2%), and by at most 0.05 eV but for two reaction energies (0.13 and 0.28 eV), whose searches probably found different products. The other 2 weren't compared.", "In a random 44 steps with a whole barrier, a harder search from another seed moved that by a mean 0.04 eV (3%), and lowered no highest saddle by over 0.05 eV, but in two it found only a barrier 0.3 or 0.5 eV (5 or 48%) higher. Of eight with a partial or stray path, it lowered one by 1.05 eV (75% of those barriers' mean). Of 11 with no barrier, it gave a saddle in one. ", "Energies are electronic ones, extrapolated to no smearing, with no zero-point, thermal or entropy terms and no spin–orbit coupling. They hold for this slab and coverage, and the slab's size wasn't varied for this case.", "One dopant atom in so small a slab is very heavy doping (about 2% of its Si atoms), with no depletion layer. Where its carrier leaves the band for the reacting site, the k-mesh is coarse: in our DFT code a finer one lowered two such barriers on B-doped Si by 0.09 eV (6%). "], "doubts": ["Some of these results are doubtful; see the notes after them."], "reacting_bonds": {"mechanism_searched": "The reacting Si atom gains F, and the Si atom from which it parts gains H.", "site_and_mechanism": "directly", "bonds_to_form": ["Si49–F81", "Si52–H82"], "bonds_to_break": ["F81–H82", "Si49–Si52"]}, "outcome": "One saddle was found on the path.", "values": [{"quantity": "barrier", "definition": "The energy of the saddle less that of the adsorbed complex. The path itself starts 0.09 eV above the latter, and no barrier between those two was calculated.", "eV": {"r²SCAN+rVV10": 1.58, "HSE06-D3(BJ)": 1.64, "rev-vdW-DF2": 1.49, "RPBE": 1.54}, "agreement": "The slab's 3 methods with dispersion span 0.15 eV, or 9% of r²SCAN+rVV10's value.", "zero_point_term_to_add_eV": {"r²SCAN+rVV10": -0.07}}, {"quantity": "saddle's energy from the gas", "definition": "The energy of the saddle less that of the reactants apart. It's negative where the saddle lies below the gas's level.", "eV": {"r²SCAN+rVV10": 1.15, "HSE06-D3(BJ)": 1.32, "rev-vdW-DF2": 1.13, "RPBE": 1.54}, "agreement": "The slab's 3 methods with dispersion agree on the sign, and span 0.19 eV, or 17% of r²SCAN+rVV10's value. RPBE, without dispersion, has the same sign as r²SCAN+rVV10.", "zero_point_term_to_add_eV": {"r²SCAN+rVV10": -0.02}}, {"quantity": "reverse barrier", "definition": "The energy of the saddle less that of the path's end.", "eV": {"r²SCAN+rVV10": 2.72, "HSE06-D3(BJ)": 2.6, "rev-vdW-DF2": 2.47, "RPBE": 2.34}, "agreement": "The slab's 3 methods with dispersion span 0.25 eV, or 9% of r²SCAN+rVV10's value.", "zero_point_term_to_add_eV": {"r²SCAN+rVV10": -0.06}}, {"quantity": "adsorption energy", "definition": "The energy of the adsorbed complex less that of the reactants apart. It's negative where the gas binds, before it reacts. Only places near the reacting sites were searched.", "eV": {"r²SCAN+rVV10": -0.43, "HSE06-D3(BJ)": -0.32, "rev-vdW-DF2": -0.36, "RPBE": -0.01}, "agreement": "The slab's 3 methods with dispersion agree on the sign, and span 0.11 eV, or 26% of r²SCAN+rVV10's value.", "zero_point_term_to_add_eV": {"r²SCAN+rVV10": 0.05}}, {"quantity": "reaction energy", "definition": "The energy of the path's end less that of the reactants apart. It's negative where the step releases energy. The product is the minimum in which this path ends, and may not be the lowest.", "eV": {"r²SCAN+rVV10": -1.57, "HSE06-D3(BJ)": -1.28, "rev-vdW-DF2": -1.34, "RPBE": -0.81}, "agreement": "The slab's 3 methods with dispersion agree on the sign, and span 0.29 eV, or 18% of r²SCAN+rVV10's value. RPBE, without dispersion, has the same sign as r²SCAN+rVV10.", "zero_point_term_to_add_eV": {"r²SCAN+rVV10": 0.04}}], "rate_constants": {"about": "log₁₀ of rates in s⁻¹ over one saddle at one site, by harmonic transition-state theory. Each takes its method's energies, and r²SCAN+rVV10's quantum vibrations of the atoms that the zero-point terms cover, with those under 50 cm⁻¹ raised to that. The spread is that of the methods with dispersion. It isn't the whole error, since tunnelling, other paths, anharmonic motion and the other atoms' entropy are left out. None is given where a barrier is too low for the theory, or from a molecule that the method binds by under 3kT. They haven't been checked against measurements, and aren't rates of growth or etching.", "tables": [{"of": "From the gas over the saddle. It's for a free site and an ideal gas at 1 Torr, and holds while adsorbed molecules mostly desorb again. None is given where they would mostly fill the site.", "rates": [{"celsius": 25, "log10_per_second": {"r²SCAN+rVV10": -15.8, "HSE06-D3(BJ)": -18.7, "rev-vdW-DF2": -15.4, "RPBE": -22.3}, "spread_in_decades": 3.3}, {"celsius": 250, "log10_per_second": {"r²SCAN+rVV10": -7.7, "HSE06-D3(BJ)": -9.3, "rev-vdW-DF2": -7.4, "RPBE": -11.4}, "spread_in_decades": 1.9}, {"celsius": 600, "log10_per_second": {"r²SCAN+rVV10": -3.2, "HSE06-D3(BJ)": -4.2, "rev-vdW-DF2": -3.1, "RPBE": -5.4}, "spread_in_decades": 1.1}]}, {"of": "From the adsorbed complex over the saddle. The molecule can desorb instead, so this doesn't rank gases by how readily they react.", "rates": [{"celsius": 25, "log10_per_second": {"r²SCAN+rVV10": -13.0, "HSE06-D3(BJ)": -14.0, "rev-vdW-DF2": -11.4, "RPBE": null}, "spread_in_decades": 2.6}, {"celsius": 250, "log10_per_second": {"r²SCAN+rVV10": -2.1, "HSE06-D3(BJ)": -2.7, "rev-vdW-DF2": -1.2, "RPBE": null}, "spread_in_decades": 1.5}, {"celsius": 600, "log10_per_second": {"r²SCAN+rVV10": 3.7, "HSE06-D3(BJ)": 3.4, "rev-vdW-DF2": 4.3, "RPBE": null}, "spread_in_decades": 0.9}]}, {"of": "Backwards from the path's end over the saddle.", "rates": [{"celsius": 25, "log10_per_second": {"r²SCAN+rVV10": -32.1, "HSE06-D3(BJ)": -30.1, "rev-vdW-DF2": -27.8, "RPBE": -25.7}, "spread_in_decades": 4.3}, {"celsius": 250, "log10_per_second": {"r²SCAN+rVV10": -12.5, "HSE06-D3(BJ)": -11.4, "rev-vdW-DF2": -10.1, "RPBE": -8.9}, "spread_in_decades": 2.4}, {"celsius": 600, "log10_per_second": {"r²SCAN+rVV10": -2.1, "HSE06-D3(BJ)": -1.4, "rev-vdW-DF2": -0.6, "RPBE": 0.1}, "spread_in_decades": 1.5}]}]}, "notes": ["A separate search over sites and conformers found no product of this equation alone that lies more than 0.05 eV below this path's.", "HSE06-D3(BJ)'s values, and any that build on them, are less sure for the surface before the step, the saddle, the path's end and the adsorbed complex, where r²SCAN+rVV10's gap is under 0.3 eV, since exact exchange on so few k-points can open a false gap."], "states": {"about": "All of these are r²SCAN+rVV10's, unless a key names another method. An atom's number is its place in the cell, and a bonded neighbour is any atom within about 1.3 times the sum of the covalent radii, which at a saddle can be a mere contact. Energies count from the surface before the step, with any arriving gas far away. An imaginary wavenumber is from DFT's curvature along a direction that the optimiser's model gave, so its size is roughly a lower limit. Stiff vibrations are the harmonic ones above 1300 cm⁻¹, of the atoms around the reacting bonds alone. An atom's moment is that within its Voronoi cell. A slab's gap and edges are those of the whole thin slab at its k-points, surface states and underside included, so they aren't the material's own. Those points omit Γ, so they can overstate even the slab's gap, and serve only to compare states. Where a molecule has no bound empty level, its LUMO is a state of its box. The dipole is the whole cell's, and is positive where its positive end is on top. Bader's charges are left out where their basins were doubtful, and on a slab with covalent bonds between like atoms, where their signs can mislead. Hirshfeld's are on another scale, and are usually several times smaller. ", "in_order": [{"state": "the surface before the step", "is": "a minimum", "lengths_Å": {"Si49–Si52": 2.41}, "bonded_neighbours_Å": {"Si49": "F73 1.60, Si48 2.34, Si41 2.35, Si52 2.41", "Si52": "F76 1.60, Si43 2.34, Si44 2.35, Si49 2.41"}, "hirshfeld_charges_e": {"Si49": 0.18, "Si52": 0.18}, "moments_muB": {"cell": 1.0}, "gap_eV": {"r²SCAN+rVV10": 0.0, "HSE06-D3(BJ)": 0.0}, "dipole_e_Å": -1.04}, {"state": "the arriving gas", "is": "a molecule of HF", "lengths_Å": {"F81–H82": 0.92}, "stiff_vibrations_per_cm": [4055], "bonded_neighbours_Å": {"F81": "H82 0.92", "H82": "F81 0.92"}, "hirshfeld_charges_e": {"F81": -0.22, "H82": 0.22}, "homo_lumo_gap_eV": {"r²SCAN+rVV10": 9.72, "HSE06-D3(BJ)": 10.73}}, {"state": "the adsorbed complex", "is": "a minimum off the path, the lowest that was found with the gas whole, which may lie at another site", "energy_eV": -0.43, "lengths_Å": {"F81–H82": 0.93, "H82–F73": 1.89, "F81–Si48": 3.03}, "stiff_vibrations_per_cm": [3822], "bonded_neighbours_Å": {"Si48": "Si49 2.33, Si36 2.34, Si56 2.35, Si33 2.36", "F73": "Si49 1.63", "F81": "H82 0.93", "H82": "F81 0.93"}, "hirshfeld_charges_e": {"Si48": -0.02, "F73": -0.17, "F81": -0.16, "H82": 0.18}, "moments_muB": {"cell": 1.0}, "gap_eV": {"r²SCAN+rVV10": 0.0, "HSE06-D3(BJ)": 0.0}, "dipole_e_Å": -0.9}, {"state": "the path's start", "is": "a minimum", "energy_eV": -0.34, "lengths_Å": {"Si49–F81": 3.13, "Si52–H82": 2.83, "F81–H82": 0.93, "Si49–Si52": 2.4}}, {"state": "the saddle", "is": "a saddle", "energy_eV": 1.15, "lengths_Å": {"Si49–F81": 1.94, "Si52–H82": 2.08, "F81–H82": 1.01, "Si49–Si52": 2.94}, "angles_deg": {"H82–F81–Si49": 85, "Si52–Si49–F81": 74, "F81–H82–Si52": 156, "Si49–Si52–H82": 45}, "imaginary_wavenumber_per_cm": 409, "stiff_vibrations_per_cm": [2468], "bonded_neighbours_Å": {"Si49": "F73 1.63, F81 1.94, Si48 2.32, Si41 2.33", "Si52": "F76 1.63, Si43 2.34, Si44 2.36", "F81": "H82 1.01, Si49 1.94", "H82": "F81 1.01"}, "hirshfeld_charges_e": {"Si49": 0.23, "Si52": 0.13, "F81": -0.05, "H82": 0.12}, "moments_muB": {"cell": 1.0}, "gap_eV": {"r²SCAN+rVV10": 0.0, "HSE06-D3(BJ)": 0.0}, "dipole_e_Å": -0.86}, {"state": "the path's end", "is": "a minimum", "energy_eV": -1.57, "lengths_Å": {"Si49–F81": 1.59, "Si52–H82": 1.47, "F81–H82": 2.34, "Si49–Si52": 4.11}, "stiff_vibrations_per_cm": [2270], "bonded_neighbours_Å": {"Si49": "F81 1.59, F73 1.60, Si48 2.33, Si41 2.34", "Si52": "H82 1.47, F76 1.62, Si43 2.35, Si44 2.36", "F81": "Si49 1.59", "H82": "Si52 1.47"}, "hirshfeld_charges_e": {"Si49": 0.33, "Si52": 0.25, "F81": -0.16, "H82": -0.06}, "moments_muB": {"cell": 1.0}, "gap_eV": {"r²SCAN+rVV10": 0.0, "HSE06-D3(BJ)": 0.0}, "dipole_e_Å": -0.92}]}, "structures": {"about": "Positions in Å of the reacting groups and the atoms that hold them, with the vacuum along +z. The minima and saddles are r²SCAN+rVV10's. The slab is periodic in its plane, so two bonded atoms may be printed a cell apart.", "the path's start": "Si41 4.12 6.76 13.70; Si43 4.01 1.40 13.72; Si44 6.77 4.11 13.72; Si48 1.40 4.01 13.75; Si49 3.22 4.94 14.89; Si52 4.91 3.23 14.86; F73 2.90 5.46 16.37; F76 5.34 2.86 16.39; F81 2.77 2.71 17.03; H82 3.65 2.60 17.31", "the saddle": "Si41 4.16 6.80 13.69; Si43 4.03 1.42 13.72; Si44 6.75 4.11 13.73; Si48 1.38 3.97 13.68; Si49 2.85 5.30 14.90; Si52 4.93 3.22 14.93; F73 1.80 6.39 15.51; F76 5.55 2.66 16.33; F81 3.22 4.94 16.77; H82 3.89 4.26 16.40", "the path's end": "Si41 4.13 6.83 13.70; Si43 4.02 1.39 13.71; Si44 6.81 4.11 13.72; Si48 1.36 4.01 13.69; Si49 2.63 5.51 14.93; Si52 5.54 2.61 15.02; F73 1.62 6.57 15.57; F76 6.66 1.52 15.45; F81 3.36 4.82 16.17; H82 5.01 3.17 16.28"}, "notes_on_the_results": {"doubts": ["In the surface before the step, the path's start, the saddle, the path's end and the adsorbed complex the slab has no gap over its k-points, as where a carrier spreads through it, so its total moment is only the one that was imposed. "]}, "run_times": ["r²SCAN+rVV10 relaxation in VASP, with the learned potential PET-MAD choosing the steps (80 atoms): 1,385 s on 16 vCPUs (AMD EPYC).", "r²SCAN+rVV10 single point in VASP, after a rough start in RPBE, 10 runs (80 to 82 atoms): 296 to 583 s each on 32 vCPUs (AMD EPYC, Intel Xeon).", "search for the step's paths with the learned potential PET-MAD and D3(BJ) (82 atoms): 1,576 s on 16 vCPUs (Intel Xeon).", "starts for a second search with the learned potential PET-MAD and D3(BJ) (82 atoms): 296 s on 8 vCPUs (AMD EPYC).", "searches for saddles and their ends with a learned potential, and not DFT (82 atoms): 100 s on one shared H100.", "single points on a second search's paths with the learned potential PET-MAD and D3(BJ) (82 atoms): 26 s on 4 vCPUs (AMD EPYC).", "r²SCAN+rVV10 relaxation in VASP, with the learned potential PET-MAD choosing the steps, 6 runs (80 to 82 atoms): 450 to 1,000 s each on 32 vCPUs (AMD EPYC, Intel Xeon).", "r²SCAN+rVV10 relaxation of a molecule in VASP, with the learned potential PET-MAD choosing the steps (2 atoms): 112 s on 8 vCPUs (AMD EPYC).", "r²SCAN+rVV10 single point of a molecule in VASP, after a rough start in RPBE (2 atoms): 94 s on 8 vCPUs (AMD EPYC).", "r²SCAN+rVV10 search for saddles and their ends in VASP, with the learned potential PET-MAD choosing the steps (82 atoms): 4,072 s on 32 vCPUs (AMD EPYC).", "search for the lowest product with the learned potential PET-MAD and D3(BJ) (82 atoms): 331 s on 16 vCPUs (AMD EPYC).", "first guesses at the step's saddles with the learned potential PET-MAD and D3(BJ) (82 atoms): 229 s on 16 vCPUs (Intel Xeon).", "relaxations with a learned potential, and not DFT (82 atoms): 21 s on one shared H100.", "checks of the proposed structures with the learned potential PET-MAD and D3(BJ) (82 atoms): 23 s on 8 vCPUs (AMD EPYC).", "rev-vdW-DF2 single point of a molecule in VASP, after a rough start in RPBE (2 atoms): 34 s on 8 vCPUs (AMD EPYC).", "RPBE single point of a molecule in VASP, after a rough start in RPBE (2 atoms): 20 s on 8 vCPUs (AMD EPYC).", "HSE06-D3(BJ) single point of a molecule in VASP, after a rough start in RPBE (2 atoms): 30 s on 8 vCPUs (AMD EPYC).", "rev-vdW-DF2 single point in VASP, after a rough start in RPBE, 4 runs (80 to 82 atoms): 244 to 454 s each on 32 vCPUs (AMD EPYC, Intel Xeon).", "RPBE single point in VASP, after a rough start in RPBE, 4 runs (80 to 82 atoms): 155 to 258 s each on 32 vCPUs (AMD EPYC, Intel Xeon).", "HSE06-D3(BJ) single point in VASP, after a rough start in RPBE, 4 runs (80 to 82 atoms): 1,121 to 2,429 s each on 32 vCPUs (AMD EPYC, Intel Xeon).", "r²SCAN+rVV10 force constants by finite differences in VASP, 4 runs (80 to 82 atoms): 7,710 to 13,709 s each on 32 vCPUs (AMD EPYC).", "r²SCAN+rVV10 force constants by finite differences in VASP (2 atoms): 263 s on 8 vCPUs (AMD EPYC)."]}